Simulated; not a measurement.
{"formula": "Re4Si7", "space_group": "Cm", "property": "Seebeck coefficient against doping and temperature", "of": {"carriers": "electrons"}, "method": {"name": "Boltzmann equation at a constant relaxation time, on r²SCAN's bands with spin–orbit coupling", "program": "The DFT code and BoltzTraP2 26.3.1", "known_error": "In our tests on six undoped semimetals at 300 K, it had the wrong sign in four, and missed the measured coefficients by 9 to 177 μV/K. In later tests with the DFT code on ScAs and WSi₂, whose bands overlap by over 1 eV, it had the right signs, and missed their small coefficients by up to 7 μV/K. In our tests on 18 doped crystals with gaps under 1 eV in r²SCAN, it missed 76 measured coefficients by 24 μV/K in the median, and nine in ten by under 100. Our checks add no k-points between the lines that a note describes, so a value can occasionally be off by several times what they show, above all where many bands cross near an edge, as in a supercell."}, "notes": ["In an intermetallic compound of a transition metal, HSE06 can make the gap far too wide.", "Each mass is that of one parabolic band with as many electrons and the same conductivity or Seebeck coefficient. Those are of the electrons alone, and count the undoped crystal's own among them.", "The values without an axis are for grains of all orientations side by side. In so low a symmetry the axes are the conductivity's principal ones, which are found anew at each doping and temperature.", "While one sign of carrier conducts, the coefficient depends on how the relaxation time changes with energy, and not on its length. The second set of values has scattering in proportion to the density of states, which in doped crystals missed measurements by more, nearly always falling short, and sometimes had the wrong sign. Among undoped semimetals it had the measured sign in CoSi, NbP, NbAs, TaAs and ScAs, but on r²SCAN's bands not in Fe₂VAl.", "Doping only moves the Fermi level in the static crystal's bands, which is crude at 10²¹ per cm³. Phonon drag and polarons are left out, and whether the crystal can be so doped or so heated isn't calculated."], "caution": "Some of these results are doubtful; see the notes after them.", "structure": {"cell": {"a": 23.149, "b": 3.141, "c": 8.287, "beta": 92.82}, "sites": [["Re", "2a", 0, 0, 0], ["Re", "2a", 0.1161, 0, 0.8585], ["Re", "2a", 0.2455, 0, 0.7395], ["Re", "2a", 0.3711, 0, 0.6078], ["Re", "2a", 0.4972, 0, 0.4774], ["Re", "2a", 0.6223, 0, 0.3676], ["Re", "2a", 0.7462, 0, 0.2566], ["Re", "2a", 0.8706, 0, 0.1137], ["Si", "2a", 0.0381, 0, 0.2838], ["Si", "2a", 0.0774, 0, 0.5743], ["Si", "2a", 0.1728, 0, 0.1298], ["Si", "2a", 0.2035, 0, 0.4497], ["Si", "2a", 0.3287, 0, 0.3127], ["Si", "2a", 0.3414, 0, 0.8926], ["Si", "2a", 0.4528, 0, 0.1852], ["Si", "2a", 0.5301, 0, 0.7793], ["Si", "2a", 0.5823, 0, 0.0718], ["Si", "2a", 0.6634, 0, 0.6761], ["Si", "2a", 0.7597, 0, 0.9702], ["Si", "2a", 0.7896, 0, 0.5454], ["Si", "2a", 0.9157, 0, 0.4161], ["Si", "2a", 0.9227, 0, 0.797]], "relaxed_in": "r²SCAN", "starting_structure": "a calculated one from the Materials Project"}, "values": {"net_doping_per_cm3": [1e+18, 1e+19, 1e+20, 1e+21], "seebeck_coefficient_microvolt_per_K": {"300 K": [23, 0, -94, -32], "600 K": [2, -9, -94, -73], "900 K": [-13, -18, -66, -103]}, "seebeck_coefficient_with_scattering_by_density_of_states_microvolt_per_K": {"300 K": [16, 7, -29, -18], "600 K": [17, 14, -10, -37], "900 K": [25, 23, 8, -48]}, "seebeck_coefficient_by_axis_microvolt_per_K": {"best conducting": {"300 K": [82, 66, -110, -34], "600 K": [74, 66, -185, -80], "900 K": [86, 82, -218, -113]}, "second": {"300 K": [91, 69, -59, -32], "600 K": [91, 82, -2, -67], "900 K": [62, 60, 32, -91]}, "third": {"300 K": [-190, -173, -93, -27], "600 K": [-226, -218, -30, -60], "900 K": [-243, -240, 27, -83]}}, "conductivity_over_relaxation_time_1e18_per_ohm_m_s": {"300 K": [3.5, 3.5, 6.7, 41], "600 K": [7.2, 7.2, 8.6, 39], "900 K": [12, 12, 12, 38]}, "conductivity_over_relaxation_time_by_axis_1e18_per_ohm_m_s": {"best conducting": {"300 K": [4.9, 4.5, 11, 71], "600 K": [8.4, 8.1, 12, 69], "900 K": [14, 13, 15, 68]}, "second": {"300 K": [3.3, 3.0, 4.6, 30], "600 K": [7.7, 7.4, 7.0, 27], "900 K": [12, 12, 12, 26]}, "third": {"300 K": [2.4, 2.9, 4.4, 22], "600 K": [5.7, 6.1, 6.9, 20], "900 K": [9.8, 10, 11, 20]}}, "undoped_seebeck_coefficient_microvolt_per_K": {"300 K": 26, "600 K": 3, "900 K": -12}, "undoped_seebeck_coefficient_with_scattering_by_density_of_states_microvolt_per_K": {"300 K": 16, "600 K": 17, "900 K": 25}, "undoped_seebeck_coefficient_by_axis_microvolt_per_K": {"best conducting": {"300 K": 83, "600 K": 75, "900 K": 87}, "second": {"300 K": 93, "600 K": 92, "900 K": 63}, "third": {"300 K": -191, "600 K": -226, "900 K": -243}}, "undoped_conductivity_over_relaxation_time_1e18_per_ohm_m_s": {"300 K": 3.5, "600 K": 7.2, "900 K": 12}, "undoped_conductivity_over_relaxation_time_by_axis_1e18_per_ohm_m_s": {"best conducting": {"300 K": 5.0, "600 K": 8.4, "900 K": 14}, "second": {"300 K": 3.3, "600 K": 7.7, "900 K": 12}, "third": {"300 K": 2.3, "600 K": 5.6, "900 K": 9.8}}, "undoped_carriers_of_each_sign_per_cm3": {"300 K": 2e+19, "600 K": 5.5e+19, "900 K": 1.1e+20}, "fermi_level_above_the_conduction_band_bottom_eV": {"300 K": [0.02, 0.03, 0.1, 0.29], "600 K": [0.02, 0.03, 0.08, 0.28], "900 K": [0.01, 0.02, 0.06, 0.27]}, "conductivity_mass_in_electron_masses": {"300 K": [0.41, 0.41, 0.44, 0.69], "600 K": [0.48, 0.48, 0.51, 0.72], "900 K": [0.58, 0.58, 0.59, 0.75]}, "seebeck_mass_in_electron_masses": {"300 K": [0.74, 0.74, 0.86, 1.1], "600 K": [0.98, 0.99, 1.1, 1.3], "900 K": [1.1, 1.1, 1.2, 1.3]}, "highest_power_factor_over_relaxation_time_1e10_W_per_m_K2_s": {"300 K": 11, "600 K": 25, "900 K": 40}, "doping_at_that_power_factor_per_cm3": {"300 K": 4e+20, "600 K": 5e+20, "900 K": 1e+21}, "seebeck_coefficient_at_that_power_factor_microvolt_per_K": {"300 K": -72, "600 K": -105, "900 K": -103}, "overlap_of_these_bands_eV": 0.07}, "ground_state": {"method": "r²SCAN", "program": "dft", "energy_above_hull_meV_per_atom": 0, "magnetic_order": "none"}, "notes_on_the_results": {"notes": ["The undoped crystal's own electrons and holes change the coefficient by 10 μV/K or more up to 10²⁰ per cm³ at 300 K, up to 10²⁰ at 600 K and up to 10²⁰ at 900 K, and the second set's often at heavier doping and lower temperature too. Those values, of which some even have their sign reversed, hang on the overlap, and on giving electrons and holes the same relaxation time. HSE06 gives these bands a gap of 0.25 eV.", "The bands have an overlap of 0.07 eV, against a gap or overlap of under 0.05 eV without spin–orbit coupling. A narrow gap or an overlap can change much with the method, and these results with it.", "Within 0.3 eV of their bottom, the conduction bands have minima at a point near k = (1, 0.15, 0) (2 valleys), at a point near k = (0.18, 0, −0.1) (2 valleys, in one spin–orbit branch, 0.18 eV higher) and at Γ (one valley, in one spin–orbit branch, 0.19 eV higher). Here k is in the reciprocal axes of the conventional cell. Valleys with a barrier of under 15 meV between them count as one. Where the coupling parts the spins, a valley that is named for a point may lie beside it. Where two bands cross, the interpolation can make the crossing look like a valley.", "The sums count the calculated bands' states within 1.2 eV of the band edges, with BoltzTraP2's limit on the Fermi function's argument (fd._FD_XMAX) set to 60. For the second set, our script finds the mean squared velocity at each energy in bins of 0.005 meV, on up to eight randomly shifted k-meshes.", "BoltzTraP2 interpolated the bands from 2,081 k-points that symmetry leaves distinct, and misses further points near the edges by about 1 meV. The crystal's lattice planes lie up to 11.6 Å apart, so each k-point near a band edge was put on a line of 16 across the zone, at right angles to those planes. As a check, the sums were repeated with lines of half as many, and with a Fourier series that is smoother from one line to the next, and on a coarser mesh of the interpolated bands, each time with other random shifts. That changes the given tables of Seebeck coefficients and conductivities by 3% or less, with a coefficient's size taken as at least 86 μV/K and at most 500.", "If the real crystal has a gap, even HSE06 may leave it too narrow or closed, since the structure was relaxed without one, which can move the bonds that set it.", "The undoped values hang on the overlap, and the coefficient above all on the assumption that electrons and holes have the same relaxation time. At 900 K the two sets disagree even in its sign, so the bands alone don't settle it.", "The highest power factor is sought among the dopings of 10¹⁷ to 10²¹ per cm³ that give the coefficient the carriers' own sign, and leave the Fermi level within 0.5 eV of the overlap. At 900 K it is still rising at one of those limits. At 300 K its coefficient is under 100 μV/K in size, so the carriers' own conduction of heat would leave a poor thermoelectric.", "The remaining notes are on the crystal's structure and ground state.", "Learned potentials relaxed some other structures of this formula and put them higher, and DFT didn't calculate them, so one may still be lower.", "The ground state's bands, in r²SCAN, touch or overlap only slightly, and that functional can close a real gap."]}, "run_times": {"this_property": ["r²SCAN+SOC single point with band energies, 5 runs (22 atoms, 225 k-points): from 2.3 min (bands at 66 k-points) to 6.2 min (bands at 166 k-points) on 16 vCPUs (Intel Xeon), summing to 19 min.", "r²SCAN+SOC single point with band energies, 8 runs (22 atoms, 225 k-points, bands at 197 k-points): 3.8 to 10 min each on 16 vCPUs (Intel Xeon), summing to 49 min.", "BoltzTraP2, band interpolation and Boltzmann transport, 2 runs (22 atoms, 18 bands, 2,081 irreducible k-points): 2.1 to 2.5 min each on 16 vCPUs (AMD EPYC).", "BoltzTraP2, band interpolation and Boltzmann transport, 2 runs (22 atoms, 18 bands): 70 s (2,081 irreducible k-points) and 2.5 min (1,303 irreducible k-points) on 4 vCPUs (AMD EPYC).", "BoltzTraP2, band interpolation and search for valleys (22 atoms, 18 bands, 511 irreducible k-points): 17 s on 4 vCPUs (Intel Xeon).", "Together these used 20 vCPU-hours."]}}